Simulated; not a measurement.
{"formula": "BaZrF6", "space_group": "Cmme", "property": "point defect", "of": {"defect": "interstitial F"}, "method": {"name": "r²SCAN supercell at one k-point, searched from several starting structures in PBEsol, corrected for its size, and set against HSE06's band edges", "program": "VASP 6.6.1, with our DFT code for the band edges and the permittivity, and pydefect 0.10.1 for the correction"}, "notes": ["Charges from +1 to −1 were calculated, in a supercell of 96 atoms whose images lie 10.9 Å apart. There, at one mean-value k-point, away from Γ, VASP relaxed eleven defect structures with PBEsol, and then, with r²SCAN, the best at each charge that the defect held. A relaxation stops, often at its first step in the second functional, once it is predicted to gain under 4 meV more in the first or 8 meV in the second, and that gain is counted. One that runs out of steps may have up to 50 meV left. The size correction (after Kumagai and Oba) uses a static permittivity of 8.8 to 13.8 by axis.", "The remaining notes are on the crystal's structure and ground state.", "A real form can lie above another if it is made at high pressure or temperature. DFT can also misrank two forms, as r²SCAN puts rutile above anatase, and hcp Co above bcc.", "The gap of a halide in r²SCAN is typically 25 to 35% too narrow, by our tests."], "caution": "Some of these results are doubtful; see the notes after them.", "structure": {"cell": {"a": 7.626, "b": 11.514, "c": 5.464}, "sites": [["Ba", "4g", 0, 0.25, 0.4377], ["Zr", "4a", 0.25, 0, 0], ["F", "8m", 0, 0.0658, 0.1586], ["F", "16o", 0.1924, 0.1265, 0.7518]], "relaxed_in": "r²SCAN", "starting_structure": "a measured one from the Crystallography Open Database"}, "values": {"host_band_gap_eV": 8.72, "stable_charges": [1, 0, -1], "transition_levels": [{"charges": "+1/0", "above_valence_band_eV": 1.21, "below_conduction_band_eV": 7.5}, {"charges": "0/-1", "above_valence_band_eV": 2.42, "below_conduction_band_eV": 6.3}], "formation_energy_with_fermi_level_at_valence_band_top_eV": {"+1": 0.45, "0": 1.66, "-1": 4.08}, "formation_energy_with_fermi_level_in_mid_gap_eV": -0.28, "growth_for_these_energies": {"favours_the_defect": "most", "chemical_potentials_from_elements_at_0_K_eV": {"F": -1.09}, "in_equilibrium_with": ["F₂ gas at 1000 K and 1 bar"]}, "opposite_growth": {"chemical_potentials_from_elements_at_0_K_eV": {"F": -5.06}, "in_equilibrium_with": ["elemental Zr", "solid Ba₂ZrF₈ from the Materials Project"], "adds_to_formation_energy_eV": 3.97}, "unpaired_electrons": {"+1": 0, "0": 1, "-1": 0}, "capture_of_a_carrier": {"charge_before": 0, "captures": "electron", "zero_phonon_line_eV": 6.3, "relaxation_energy_eV": 2.57, "mean_phonon_energy_meV": 54, "huang_rhys_factor": 47.4, "classical_barrier_to_nonradiative_capture_eV": 1.35, "emission_peak_if_radiative_eV": 3.72, "emission_width_at_300_K_eV": 0.99}}, "ground_state": {"method": "r²SCAN", "program": "our DFT code", "energy_above_hull_meV_per_atom": 9, "magnetic_order": "none"}, "notes_on_the_results": {"notes": ["Aligned by the mean electrostatic potential, HSE06's valence-band top lies 1.04 eV below r²SCAN's, and its conduction-band bottom 0.49 eV above r²SCAN's, whose gap is 7.18 eV with the supercell's settings. Unless it is said below, a deep level stays put while those edges move, so its depth changes by that edge's shift.", "At a charge of −1, it has 1 Zr at 2.05 Å, 2 F at 2.39 to 2.46 Å and 1 Ba at 2.78 Å, and one F atom has moved 1.0 Å away from it. At a charge of 0, with one unpaired electron and 94% of the atoms' spin on two F, it has 1 F at 1.93 Å and 1 Zr at 2.20 Å, and one F atom has moved 0.8 Å away from it. At a charge of +1, it has 2 F at 1.70 Å.", "From its element at 0 K, whatever else that would form, it costs 1.09 eV less.", "At a charge of 0 the defect can capture an electron from the conduction-band bottom, which frees 6.30 eV. The atoms then move, by 6.0 amu^½ Å in mass-weighted distance, and give 2.57 eV to phonons, so the emission peaks at 3.72 eV. Of that relaxation, 0.55 eV is the correction for the cell's size, mostly for the ions' polarisation beyond it. The motion and its forces are only those within the cell. By the forces that set off that motion, the phonons' mean energy is 54 meV, and so the Huang–Rhys factor is 47. That makes the band 0.88 eV wide at half its height in the cold, and 0.99 eV at 300 K. The two states' parabolas cross 1.3 eV up, which is the classical barrier to capture without light. Any error in HSE06's gap passes into these energies. Stiff modes rule the phonons' mean energy, so the Huang–Rhys factor is a lower bound. The electron is taken from its band's edge, though by this method it first traps itself in this crystal, by 1.44 eV, which would lower the zero-phonon line by as much. In our tests in GaN, this method's emission peaks were 0.15 to 0.9 eV too low.", "F₂ is taken as no richer than at 1000 K and 1 bar, and all else is at 0 K. With the Fermi level less than 4.63 eV below the conduction-band bottom its energy is below zero, so it would form until it had pushed the Fermi level back.", "By this method, the last hole at a charge of +1 is bound hardly more deeply, if at all, than one that traps itself in the perfect crystal, which gains 2.06 eV with its self-interaction avoided. So it may belong or pass to the host, and that charge may not be stable. Each charge's spin was chosen at a k-point that splits degenerate levels, and in PBEsol unless another came close there, so a higher one may be the true one. Only its likeliest places were calculated, so a lower one may have been missed. Only the nearest neighbours are listed, so longer bonds may be left out. HSE06 often makes so wide a gap too narrow, by a few tenths of an eV or, in the widest, by over 2 eV, so levels may lie further from one edge or both than is given, and one just inside the true gap may be missed. The edges' error also passes into the formation energies of charged states, and of those with a shallow or localised carrier.", "The remaining notes are on the crystal's structure and ground state.", "The crystal lies 9 meV per atom above another structure of this formula, a measured one (COD 2106543) in space group P2_1/c."], "on_the_method": {"known_error": "This sort of defect wasn't checked systematically, but donors' levels deeper than 0.1 eV were 0.4 eV from measured ones on average, and anion vacancies' 0.6 eV; formation energies were 0.5 eV off for Schottky and Frenkel pairs, nearly all in halides, and a like calculation of neutral oxygen vacancies was 0.8 eV off."}}, "run_times": {"this_property": ["Our DFT code, r²SCAN single point (16 atoms, 48 k-points): 11 s on 4 vCPUs (AMD EPYC).", "Our DFT code, HSE06 single point with band energies (16 atoms, 36 k-points, bands at 3 k-points): 67 s on 16 vCPUs (AMD EPYC).", "Our DFT code, r²SCAN single point with band energies (16 atoms, 90 k-points, bands at 4 k-points): 16 s on 4 vCPUs (AMD EPYC).", "Our DFT code, r²SCAN DFPT Γ-point phonons, permittivity and Born charges with their ground state (16 atoms, 48 k-points, further k-points of its own for the field's response): 29 s on 16 vCPUs (AMD EPYC).", "pydefect, finite-size charge corrections, 14 runs: 2 to 3 s each on 4 vCPUs, summing to 29 s.", "Its runs, timed or not, include those on the perfect crystal, and any on an element, but not those behind its hull of competing phases."]}}